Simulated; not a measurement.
{"formula": "La3RuPd2", "space_group": "P4/mmm", "property": "plasma frequency and Fermi velocity", "method": {"name": "r²SCAN", "program": "The DFT code and BoltzTraP2 26.3.1", "known_error": "In our tests on 28 metals, its plasma frequencies missed the measured ones by 13% in the median and were mostly too high, most of all in the magnets Fe and FeSn, at 1.7 and 2.6 times the measured."}, "notes": ["BoltzTraP2 interpolated the bands from 355 irreducible k-points. The sums over the Fermi surface are at 300 K, without spin–orbit coupling. The plasma frequency is Drude's, unscreened. All electrons are taken to have one mean free path λ, which isn't calculated. Correlations that make electrons heavier are left out."], "structure": {"cell": {"a": 3.585, "c": 11.148}, "sites": [["La", "1a", 0, 0, 0], ["La", "2g", 0, 0, 0.3426], ["Ru", "1d", 0.5, 0.5, 0.5], ["Pd", "2h", 0.5, 0.5, 0.1641]], "relaxed_in": "r²SCAN", "starting_structure": "a calculated one from the Alexandria database"}, "values": {"plasma_frequency_eV": 3.78, "rms_fermi_velocity_1e5_m_per_s": 5.11, "resistivity_times_mean_free_path_1e-16_ohm_m2": 18.9, "lowest_plasma_frequency_eV": 3.56, "highest_plasma_frequency_eV": 4.2, "resistivity_times_mean_free_path_along_best_axis_1e-16_ohm_m2": 17.4, "resistivity_times_mean_free_path_along_worst_axis_1e-16_ohm_m2": 19.8}, "ground_state": {"method": "r²SCAN", "program": "dft", "energy_above_hull_meV_per_atom": 59, "magnetic_order": "none"}, "notes_on_the_results": {"notes": ["The plasma frequency is 3.56 eV in the ab plane and 4.20 along c, with a root mean square of 3.78. On their own k-mesh, these sums have 0.50 states per eV and atom at the Fermi level.", "The resistivity times λ is 19.8 × 10⁻¹⁶ Ω m² in the ab plane and 17.4 along c, with a harmonic mean of 18.9."]}, "run_times": {"this_property": ["r²SCAN single point with band energies, 2 runs (6 atoms, 324 k-points): 16 s (bands at 60 k-points) and 18 s (bands at 140 k-points) on 4 vCPUs (AMD EPYC).", "r²SCAN single point with band energies, 3 runs (6 atoms, 324 k-points): from 9 s to 11 s (both of those: bands at 320 k-points) on 16 vCPUs (AMD EPYC), summing to 29 s.", "BoltzTraP2, band interpolation and Boltzmann transport, 3 runs (6 atoms, 5 bands): from 5 s (60 irreducible k-points) to 6 s (355 irreducible k-points) on 4 vCPUs (AMD EPYC), summing to 16 s.", "Together these used 11 vCPU-minutes."]}}